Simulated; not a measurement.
{"formula": "Ta3B2", "space_group": "P4/mbm", "property": "barrier to an atom's migration", "of": {"atom": "Ta", "mechanism": "interstitial", "path": "the easiest"}, "method": {"name": "a search for hops in the learned potential PET-MAD, which gave no path to be calculated in r²SCAN", "program": "UPET 0.3.1 and ASE 3.30", "known_error": "For self-interstitials in our tests, plain r²SCAN was within 0.06 eV of the measured barrier in four pure metals, and 0.8 eV above it in platinum."}, "notes": ["Within one search, any second potential only recalculates the energies, with no atom moved, and its figures aren't given here.", "The values leave out spin–orbit coupling."], "structure": {"cell": {"a": 6.183, "c": 3.286}, "sites": [["Ta", "2a", 0, 0, 0], ["Ta", "4h", 0.177, 0.677, 0.5], ["B", "4g", 0.3915, 0.8915, 0]], "relaxed_in": "r²SCAN", "starting_structure": "a calculated one from the Materials Project"}, "values": {"barrier_eV": null}, "ground_state": {"method": "r²SCAN", "program": "dft", "energy_above_hull_meV_per_atom": 0, "magnetic_order": "none"}, "notes_on_the_results": {"notes": ["No barrier is given, since in the learned potential PET-MAD the atoms round the interstitial rearrange too far for it to be followed from site to site. That rests on structures that the potential relaxed and DFT didn't."]}, "run_times": {"this_property": ["The learned potential PET-MAD, relaxations and nudged elastic bands for an interstitial's hops, unfinished (61 atoms): 2.0 min on 16 vCPUs (AMD EPYC)."]}}